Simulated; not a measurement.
{"series": "The residual resistivity of ZrN (rock salt) with Cu on sites of Zr", "what_changes": "their number", "about": "These values are gathered from the members' own records, and the series may have further members that aren't given here. A pair of members is compared in the methods that have both. The methods disagree on it if two put it in opposite orders, each by more than any stated margin, and it's otherwise too close to tell if one is within that margin. Signs are counted likewise. A percentage is null where the mean size is within the margin. Agreement between methods doesn't show that they're right.", "quantities": [{"quantity": "the residual resistivity, in µΩ·cm", "methods_and_checks": ["The Kubo–Greenwood formula on plane-wave DFT in VASP, with our own extrapolation from an added scattering rate η to none, in three random supercells of about 200 sites, with their atoms at rest after relaxations by a learned potential and then PBEsol. The cells' scatter leaves a value unsure by several per cent or more, in all the methods alike, so close members' order is unsure. We didn't calculate whether a crystal would hold so much disorder. We compared about 680 of our results with about 3 defects for each 100 sites, in PBEsol, with the dilute limit by another method and program, which they needn't match exactly. In hosts with ample carriers, about 530 defects with no spin gave a median of 0.99 times that limit, with four fifths between 0.78 and 1.22 times, and all between 0.3 and 2.5. Another 70 weak scatterers, whose limit is under 5 µΩ·cm, gave 0.8 to 2.3 times, and 34 that were run with spin 0.2 to 1.9. In semimetals and other hosts with few carriers, 46 gave 0.1 to 3.3 times. That leaves out the cases that we call unresolved and ten whose guests lay in another place, and no larger amount was compared. The functionals share these errors, so their spread is no bound on them. This method narrowly passed its lab check on crystals. r²SCAN (or PBEsol, for three with moments) was off by a factor of 1.32 on average, where our limit for passing is 1.35, against the measured residual resistivities of 21 crystals with 2 to 26% of vacancies or solutes. It gave 0.6 to 1.3 times the measured value, but 3.5 times for one nitride whose perfect crystal is unstable. It put in the right order all ten pairs that differ only in amount, and whose measured values differ by over 20%. None had interstitials or exchanged atoms, and none was of NiAl, TiN, Ru, Mo, Rh or Ir."], "members": [{"member": "2.9 for each 100 of all its sites, which is 6% of its Zr sites", "r²SCAN": 15.3, "PBEsol": 15.1, "LDA": 15.0}, {"member": "12.0 for each 100 of all its sites, which is 24% of its Zr sites", "note": "In the relaxation up to 11% of a cell's atoms on sites moved by over 0.6 Å, so the lattice has partly rebuilt itself, and the name says only how it began. A relaxation stopped early, with forces of up to 0.22 eV/Å and pressures of up to 0.2 GPa.", "r²SCAN": 242.0, "PBEsol": 225.0, "LDA": 224.0}], "agreement": {"margin": 2.0, "all methods": {"on_each_member's_sign": {"agree": 2, "disagree": 0}, "on_each_pair's_order": {"agree": 1, "disagree": 0}}, "PBEsol against r²SCAN": {"on_each_member's_sign": {"agree": 2, "disagree": 0}, "on_each_pair's_order": {"agree": 1, "disagree": 0}, "mean_difference": -8.6, "mean_absolute_difference_as_percent_of_the_mean_size": 6.7, "mean_absolute_difference_in_changes_between_members_as_percent_of_their_mean_size": 7.4}, "LDA against r²SCAN": {"on_each_member's_sign": {"agree": 2, "disagree": 0}, "on_each_pair's_order": {"agree": 1, "disagree": 0}, "mean_difference": -9.15, "mean_absolute_difference_as_percent_of_the_mean_size": 7.1, "mean_absolute_difference_in_changes_between_members_as_percent_of_their_mean_size": 7.8}}}]}